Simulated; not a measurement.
{"formula": "YbB6", "space_group": "Pm-3m", "property": "surface energy and work function", "of": {"face": "(1 1 0)", "terminations": ["YbB2, with 2 B at 0.87 Å beneath it as cut", "2 B, with 2 B at 1.17 Å beneath it as cut"]}, "method": {"name": "r²SCAN on a slab", "program": "dft", "known_error": "In our r²SCAN tests, work functions were 0.2 eV too low on average and up to 0.7 (37 faces of 16 crystals), and five elements' mean surface energies within 21% of measurement; compounds' are untested."}, "notes": ["The surface stress is rough: in our test on one face of a metal, it went from 0.8 to 1.9 N/m with the mesh and the thickness.", "The cut breaks 50.2 Yb–B (3.02 Å) and 25.1 B–B (1.74 Å) bonds per nm², for the two new faces together.", "The slab's two sides differ, so its energy and stress are their means, and any pair of numbers is in the order of the terminations.", "The slab is bare and stoichiometric. A learned potential (PET-OMat) chose its cut and starting positions, from which r²SCAN relaxed it, with its middle held. A reconstruction may have been missed, and no other thickness was tried.", "The values leave out spin–orbit coupling.", "The remaining notes are on the crystal's structure and ground state.", "r²SCAN binds trivalent Yb too weakly, by about 0.6 eV for each Yb atom beyond its usual error, and divalent YbCl₂ by 0.4, in our tests against measurement. It also puts Yb's filled 4f levels too high, which narrows the gap of a compound of divalent Yb or closes it."], "values": {"mean_surface_energy_J_per_m2": 2.54, "work_function_eV": [3.31, 5.36], "mean_tensile_surface_stress_averaged_over_directions_N_per_m": 1.1, "outer_atoms_move_out_from_slab_middle_A": [{"Yb": -0.41, "B": -0.11}, {"B": -0.24}]}, "measured": ["Measured on YbB6 (Pm-3m): work function 3.13 eV (thermionic emission).", "Measured on YbB6 (Pm-3m): work function 3.13 eV (Richardson constant 2.5 A/cm2K2).", "Measured on YbB6 (Pm-3m): work function 3.13 eV (thermionic)."], "structure": {"cell": {"a": 4.111}, "sites": [["Yb", "1a", 0, 0, 0], ["B", "6f", 0.2006, 0.5, 0.5]], "relaxed_in": "r²SCAN", "starting_structure": "a calculated one from the Materials Project", "slab": {"atoms": 28, "thickness_A": 11.6, "surface_cell": {"a": 4.11, "b": 5.81, "gamma": 90.0}}}, "ground_state": {"method": "r²SCAN", "program": "dft", "energy_above_hull_meV_per_atom": 0, "magnetic_order": "none"}, "notes_on_the_results": {"notes": ["Another cut of this face gives 2.23 J/m².", "The remaining notes are on the crystal's structure and ground state.", "Spin–orbit coupling takes the ground state's density of states at the Fermi level from 0.25 to 0.50 per eV per atom."]}, "run_times": {"this_property": ["The learned potential PET-OMat, first guess at the structure, which DFT may not use (7 atoms): 9 s on 4 vCPUs (AMD EPYC).", "The learned potential PET-OMat, screening and relaxations of candidate slabs, 3 runs (at most 112 atoms): from 91 s (1 face) to 6.3 min (7 faces) on 16 vCPUs, summing to 11 min.", "r²SCAN relaxation in a fixed cell, 4 runs (cell with vacuum): from 21 s (35 atoms, 49 k-points, 5 steps) to 47 s (56 atoms, 45 k-points, 7 steps) on 16 vCPUs (Intel Xeon), summing to 2.3 min.", "r²SCAN single point, 6 runs: from 17 s (14 atoms, 1,568 k-points) to 75 s (56 atoms, 98 k-points, cell with vacuum) on 16 vCPUs (Intel Xeon), summing to 3.6 min.", "r²SCAN single point, 2 runs (7 atoms): 27 s (2,800 k-points) and 57 s (3,220 k-points) on 4 vCPUs (Intel Xeon).", "Together these used 4.7 vCPU-hours.", "These runs were for 4 cuts of its faces together."]}}